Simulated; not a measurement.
{"formula": "CaMgAsI", "space_group": "R-3m", "property": "band gap", "method": {"name": "HSE06, without phonons or spin–orbit coupling, but for the values that name the coupling", "program": "dft", "known_error": "In our tests on 150 semiconductors to which it gave 1 to 4 eV, HSE06 missed the measured gap by 0.3 eV on average, and was up to about 1 eV too narrow in ionic ones."}, "notes": ["The change that spin–orbit coupling makes to the gap is from HSE06 made self-consistent with it.", "In our tests on 16 gaps under 4 eV, HSE06 with the coupling was 0.2 eV narrower than measured on average, and it can be 1 eV narrower in an ionic crystal.", "Coordinates of k are in the reciprocal axes of the conventional cell."], "values": {"band_gap_eV": 2.51, "gap_type": "indirect", "valence_top_at": "Γ", "conduction_bottom_at": "zone-boundary point k = (0, 0.5, 1)", "least_direct_gap_eV": 3.23, "least_direct_gap_at": "zone-boundary point k = (0, 0.5, 1)", "band_gap_with_spin_orbit_eV": 2.38, "least_direct_gap_with_spin_orbit_eV": 3.13}, "structure": {"cell": {"a": 4.362, "c": 42.595}, "sites": [["Ca", "6c", 0, 0, 0.0832], ["Mg", "6c", 0, 0, 0.3111], ["As", "6c", 0, 0, 0.3748], ["I", "6c", 0, 0, 0.2075]], "relaxed_in": "r²SCAN+rVV10", "starting_structure": "a calculated one from the Alexandria database"}, "ground_state": {"method": "r²SCAN+rVV10", "program": "dft", "energy_above_hull_meV_per_atom": 5, "band_gap_eV": 2.21, "band_gap_with_spin_orbit_eV": 2.09, "magnetic_order": "none"}, "run_times": {"this_property": ["HSE06 single point with band energies (8 atoms, 49 k-points, bands at 3 k-points): 40 s on 16 vCPUs (Intel Xeon).", "HSE06 single point (8 atoms, 16 k-points): 5 s on 16 vCPUs (Intel Xeon).", "HSE06+SOC single point (8 atoms, 16 k-points): 67 s on 16 vCPUs (Intel Xeon).", "Together these used 30 vCPU-minutes."]}}